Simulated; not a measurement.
{"material": "P-6m2 ZrTe(11-20) on I4₁/amd Sn(101)", "family": "joints between two conductors", "design": {"substrate": "Sn", "film": "ZrTe", "fit": 1}, "method": "One abrupt interface between two stoichiometric slabs in vacuum, at 0 K, with the film strained to the substrate. Indices are on the axes of each space group's standard setting. Each crystal was relaxed beforehand in r²SCAN+rVV10 in VASP. The learned potential PET-MAD ranked its faces and endings, and with D3 chose the arrangement, and but for magnetic metals and some other magnets set the film's thinning and inner displacements and each slab's far face, which DFT holds as they are. r²SCAN+rVV10 in our DFT code (PAW, 480 eV, dipole correction) relaxed up to 6 Å on each side of the interface, and the same atoms of each slab alone, for up to three pairs of endings. The values are those of the pair with the highest work of separation less the cost of its two cuts, which is the potential's less what the bare slabs gain in DFT.", "check_against_measurements": {"summary": "The works were compared with published values for 30 pairs. The 6 pairs of solid elements, whose values rest on estimated surface energies, were 0.27 J/m² off (root mean square), but the 24 of a metal on a carbide, nitride or boride, mostly measured as liquid drops and then raised by 28% (the median by which the solid metals' calculated surface energies exceed their liquids' measured surface tensions), were 1.3 J/m² too high on average, and their differences hardly beat predicting none (1.15 against 1.26 J/m²). The work functions of 41 faces, nearly all of elements, were 0.31 eV off, and 0.11 eV too low on average. Works between other compounds, and the distance, are unchecked. About a fifth of the library was added after this comparison: most of its magnets, ordered alloys and semimetals, every crystal of over 24 atoms, and those with Pr, Nd or a noble gas.", "properties": {"work of separation": {"bar": "missed, with an error in a change of 1.18 J/m², against a bar of 0.45 and 1.44 for predicting no change", "least_change_taken_as_resolved": "1.45 J/m²"}, "contact potential": {"bar": "missed, with an error in a change of 0.41 eV, against a bar of 0.30 and 0.82 for predicting no change", "least_change_taken_as_resolved": "0.45 eV"}}}, "warnings": ["Nothing tests how far the two crystals would react in time, or whether this interface could be grown. Other faces, endings or oxygen contents can give very different values."], "caution": "Some of these results are doubtful; see the notes after them.", "substrate": {"formula": "Sn", "space_group": "I4_1/amd", "lattice_lengths_A": [5.836, 5.836, 3.185], "face": "(101)", "cells_in_the_ending": 1, "outer_planes_before_relaxing": "Sn, Sn at 0.7 Å, Sn at 2.8 Å", "bare_work_function_eV": 4.11}, "film": {"formula": "ZrTe", "space_group": "P-6m2", "lattice_lengths_A": [3.785, 3.785, 3.873], "face": "(11-20)", "cells_in_the_ending": 1, "outer_planes_before_relaxing": "ZrTe, ZrTe at 1.9 Å", "on_the_relaxed_bare_face": "each element's outermost atom lies at a depth of 0.0 Å for Te and 0.9 Å for Zr", "note": "The lattice lengths are the unstrained crystal's, and the bare levels the strained film's.", "bare_work_function_eV": 3.68}, "fit": "3 cells of ZrTe(11-20) on 4 of Sn(101), with [1-100] along [10-1], in 77.6 Å² and 82 atoms; the film is strained by +1.4% and +0.4% in the plane and −0.7% along its normal", "values": {"work_of_separation_J_per_m2": 1.32, "shortest_distance_across_A": 2.87, "contact_potential_eV": -0.43}, "standard_errors": {}, "definitions": {"work_of_separation_J_per_m2": "The energy to part the interface into two relaxed slabs, with the film still strained.", "shortest_distance_across_A": "The shortest distance between an atom of the substrate and one of the film.", "contact_potential_eV": "The film's work function less the substrate's, on the bare faces that join."}, "search": ["the learned potential PET-MAD, with D3's dispersion, relaxed 32 placings, and has a work of separation of 1.36 J/m² for this one", "Sn ends, before relaxing and in one cell of its face, in Sn, Sn at 0.7 Å, Sn at 2.8 Å", "ZrTe ends, before relaxing and in one cell of its face, in ZrTe, ZrTe at 1.9 Å"], "other_endings": [], "bonding": "shortest distance across 2.87 Å (Zr–Sn, the film's atom first); contacts within 1.17 times their covalent radii and 0.7 Å of both atoms' shortest: Zr–Sn 10.3 per nm² at 2.87–3.18 Å, Te–Sn 2.6 per nm² at 3.11–3.16 Å", "structure": {"cell_A": [[4.997, 4.386, 0.0], [-7.701, 8.773, 0.0], [0.0, 0.0, 40.32]], "symbols": "Sn Sn Sn Sn Sn Sn Sn Sn Sn Sn Sn Sn Sn Sn Sn Sn Sn Sn Sn Sn Sn Sn Sn Sn Sn Sn Sn Sn Sn Sn Sn Sn Sn Sn Sn Sn Sn Sn Sn Sn Zr Te Zr Te Zr Te Zr Te Zr Te Zr Te Zr Te Zr Te Zr Te Zr Te Zr Te Zr Te Zr Te Zr Te Zr Te Zr Te Zr Te Zr Te Zr Te Zr Te Zr Te", "substrate_atoms": 40, "positions_from_the_learned_potential_A": [[0.68, 8.36, 7.37], [-2.13, 5.89, 7.98], [-0.43, 7.38, 10.04], [-3.21, 4.95, 10.71], [-1.56, 6.4, 12.84], [0.66, 8.34, 13.54], [-2.54, 5.18, 15.61], [-0.55, 7.25, 16.24], [-3.68, 5.84, 18.27], [-0.14, 7.76, 19.1], [-3.74, 8.36, 7.37], [-1.56, 10.27, 7.98], [-4.86, 7.38, 10.04], [-2.64, 9.33, 10.71], [-0.98, 10.79, 12.84], [-3.77, 8.34, 13.54], [-2.27, 9.63, 15.76], [-5.17, 7.29, 15.99], [-3.17, 8.77, 18.47], [-1.17, 10.81, 19.77], [-3.17, 12.75, 7.37], [-5.98, 10.27, 7.98], [-4.28, 11.77, 10.04], [-7.06, 9.33, 10.71], [2.29, 2.01, 12.84], [4.51, 3.95, 13.54], [1.09, 1.2, 15.65], [-4.14, 11.89, 16.26], [-2.87, 12.9, 18.71], [-5.63, 10.57, 18.56], [0.11, 3.97, 7.37], [2.29, 5.89, 7.98], [-1.01, 3.0, 10.04], [1.21, 4.95, 10.71], [2.87, 6.4, 12.84], [0.08, 3.95, 13.54], [1.66, 5.32, 15.71], [-1.25, 2.76, 16.85], [0.48, 4.57, 18.42], [2.83, 6.14, 19.57], [-2.43, 8.47, 32.03], [-5.16, 8.65, 32.95], [-4.47, 6.67, 30.74], [-2.45, 11.03, 30.74], [-2.02, 8.82, 28.82], [-4.95, 8.83, 28.84], [-4.48, 6.66, 26.95], [-2.42, 11.06, 26.95], [-1.98, 8.86, 25.07], [-4.91, 8.84, 25.09], [-4.51, 6.63, 23.2], [-2.51, 11.05, 23.14], [-2.11, 8.65, 21.43], [-5.02, 8.87, 21.35], [2.7, 2.62, 32.03], [-0.03, 2.8, 32.95], [0.66, 0.82, 30.74], [2.68, 5.18, 30.74], [3.11, 2.97, 28.82], [0.18, 2.99, 28.84], [0.65, 0.81, 26.95], [2.71, 5.21, 26.95], [3.14, 3.0, 25.11], [0.21, 3.02, 25.1], [0.62, 0.79, 23.3], [2.67, 5.17, 23.17], [3.11, 3.07, 21.18], [0.13, 2.9, 21.31], [0.14, 5.54, 32.03], [-2.6, 5.73, 32.95], [-1.91, 3.74, 30.74], [0.11, 8.11, 30.74], [0.54, 5.89, 28.82], [-2.39, 5.91, 28.84], [-1.92, 3.73, 26.95], [0.14, 8.13, 26.95], [0.57, 5.92, 25.1], [-2.37, 5.94, 25.07], [-1.93, 3.72, 23.25], [0.13, 8.07, 23.16], [0.47, 5.8, 21.3], [-2.48, 5.75, 21.2]], "relaxed_positions_A": [[0.68, 8.36, 7.37], [-2.13, 5.89, 7.98], [-0.43, 7.38, 10.04], [-3.21, 4.95, 10.71], [-1.56, 6.4, 12.84], [0.66, 8.34, 13.54], [-2.49, 5.22, 15.55], [-0.55, 7.3, 16.26], [-3.73, 5.86, 18.16], [-0.16, 7.78, 19.11], [-3.74, 8.36, 7.37], [-1.56, 10.27, 7.98], [-4.86, 7.38, 10.04], [-2.64, 9.33, 10.71], [-0.98, 10.79, 12.84], [-3.77, 8.34, 13.54], [-2.26, 9.68, 15.74], [-5.18, 7.38, 15.99], [-3.18, 8.78, 18.43], [-1.19, 10.79, 19.78], [-3.17, 12.75, 7.37], [-5.98, 10.27, 7.98], [-4.28, 11.77, 10.04], [-7.06, 9.33, 10.71], [2.29, 2.01, 12.84], [4.51, 3.95, 13.54], [1.1, 1.28, 15.6], [-4.1, 11.94, 16.36], [-2.9, 12.98, 18.89], [-5.67, 10.55, 18.54], [0.11, 3.97, 7.37], [2.29, 5.89, 7.98], [-1.01, 3.0, 10.04], [1.21, 4.95, 10.71], [2.87, 6.4, 12.84], [0.08, 3.95, 13.54], [1.68, 5.36, 15.7], [-1.25, 2.81, 16.85], [0.54, 4.59, 18.38], [2.78, 6.35, 19.6], [-2.46, 8.39, 32.04], [-5.19, 8.58, 32.95], [-4.5, 6.59, 30.74], [-2.48, 10.96, 30.74], [-2.05, 8.74, 28.83], [-4.98, 8.76, 28.84], [-4.51, 6.59, 26.96], [-2.45, 10.98, 26.96], [-2.01, 8.78, 25.07], [-4.94, 8.79, 25.09], [-4.5, 6.59, 23.18], [-2.49, 10.99, 23.17], [-2.11, 8.61, 21.42], [-4.98, 8.85, 21.37], [2.68, 2.55, 32.04], [-0.06, 2.73, 32.95], [0.63, 0.75, 30.74], [2.65, 5.11, 30.74], [3.08, 2.9, 28.83], [0.15, 2.91, 28.84], [0.62, 0.74, 26.96], [2.68, 5.13, 26.96], [3.12, 2.94, 25.09], [0.18, 2.95, 25.09], [0.62, 0.74, 23.26], [2.67, 5.12, 23.16], [3.14, 2.99, 21.22], [0.19, 2.88, 21.32], [0.11, 5.47, 32.04], [-2.63, 5.65, 32.95], [-1.94, 3.67, 30.74], [0.08, 8.04, 30.74], [0.51, 5.82, 28.83], [-2.42, 5.84, 28.84], [-1.94, 3.66, 26.96], [0.11, 8.06, 26.96], [0.56, 5.85, 25.08], [-2.38, 5.87, 25.06], [-1.93, 3.67, 23.2], [0.11, 8.02, 23.18], [0.45, 5.78, 21.3], [-2.49, 5.71, 21.17]], "largest_force_eV_per_A": 0.029}, "notes_on_the_results": {"warnings": ["The joined cell has rearranged, moving an atom of Sn in Sn by 2.1 Å, and another search could end elsewhere."]}, "run_times": ["structure search with the learned potential PET-MAD and D3 (82 atoms): 87 s on 16 vCPUs (Intel Xeon).", "r²SCAN+rVV10 relaxation of a slab in our DFT code, 3 runs (40 to 82 atoms): 73 to 523 s each on 16 vCPUs (Intel Xeon).", "r²SCAN+rVV10 single point of a slab in our DFT code, 3 runs (40 to 82 atoms): 99 to 452 s each on 16 vCPUs (Intel Xeon)."]}